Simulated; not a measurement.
{"formula": "EuSiTeO6", "space_group": "P312", "property": "orbital make-up of the electronic states", "method": {"name": "r²SCAN, with Löwdin's projections of the states", "program": "our DFT code", "known_error": "In our tests on 61 crystals, our DFT code and VASP agreed within 0.05 eV on a centre and 1 point on a share nine times in ten, but another choice of orbitals often changes a share by 10 to 60% of itself, and typically moves a centre by 0.1 eV, or by 0.3 for an early metal's d and 0.7 for a metal's p."}, "notes": ["Our DFT code projects the states on free atoms' orbitals, made orthogonal by Löwdin's method, and our own script averages over energy, so counts and shares are approximate.", "A shell's centre is the mean energy of the middle 80% of its filled states, over all its element's atoms, and its marks are the means around their 10% and 90% points. Its count includes its share of the bonds, so a formally empty shell has one too.", "Energies are from the Fermi level, and states are counted down to −12 eV, or −17 for Te 5s. A shell may have gaps between its marks, so its centre is a mean and needn't be a level. Weight in a distant band can pull a mark far out, and the centre too.", "Densities of states are of both spins, and are converged to about 5%, except beside narrow peaks and in dips. Those at the Fermi level are averaged over about 0.1 eV, so beside a steep edge they take in its tail.", "The rest of the states lies in shells that aren't named, such as most elements' outer s, or in no orbital, as between the atoms. Most metals' empty p shells aren't projected on, so their neighbours' counts and shares take in part of that weight.", "The d shell of Eu is wide enough to take in part of the neighbours' states, so its weight in the filled states and at the Fermi level can be too high.", "These states are calculated without spin–orbit coupling, which would split Eu 4f and Te 5p.", "The remaining notes are on the crystal's structure and ground state.", "r²SCAN can make the volume of a compound of divalent Eu 5% too small.", "r²SCAN can choose the wrong magnetic order in a metal."], "caution": "Some of these results are doubtful; see the notes after them.", "values": {"filled_shells": {"Eu 5d": {"electrons_per_atom": 0.7, "centre_eV": -6.59, "lower_mark_eV": -9.4, "upper_mark_eV": -4.9}, "Eu 4f": {"electrons_per_atom": 6.8, "centre_eV": -0.17, "lower_mark_eV": -0.3, "upper_mark_eV": 0.0}, "Si 3p": {"electrons_per_atom": 0.8, "centre_eV": -8.5, "lower_mark_eV": -10.0, "upper_mark_eV": -6.9}, "Te 5s": {"electrons_per_atom": 0.9, "centre_eV": -13.23, "lower_mark_eV": -14.2, "upper_mark_eV": -6.4}, "Te 5p": {"electrons_per_atom": 1.3, "centre_eV": -9.16, "lower_mark_eV": -10.1, "upper_mark_eV": -6.9}, "O 2p": {"electrons_per_atom": 4.8, "centre_eV": -6.32, "lower_mark_eV": -9.5, "upper_mark_eV": -4.6}}, "states_at_the_fermi_level_per_eV_per_atom": null, "mean_states_per_eV_per_atom_in_ranges_from_the_fermi_level": {"−1.5 to 0 eV": 0.52, "−0.3 to 0 eV": 2.56, "0 to 0.3 eV": 0.12, "0 to 1.5 eV": 0.15}, "shares_at_the_fermi_level_percent": {"Eu 4f": 95, "O 2p": 3, "Te 5s": 1, "the rest": 1}, "states_at_the_fermi_level_per_eV_per_atom_of_its_element": null}, "structure": {"cell": {"a": 4.983, "c": 5.33}, "sites": [["Eu", "1a", 0, 0, 0], ["Si", "1d", "1/3", "2/3", 0.5], ["Te", "1f", "2/3", "1/3", 0.5], ["O", "6l", 0.0219, 0.3916, 0.6961]], "relaxed_in": "r²SCAN", "starting_structure": "a calculated one from the Open Quantum Materials Database"}, "ground_state": {"method": "r²SCAN", "program": "our DFT code", "energy_above_hull_meV_per_atom": 100, "magnetic_order": "antiferromagnetic", "kind_of_order_is_decided_in_this_method": false}, "notes_on_the_results": {"notes": ["What a shell has below the lowest energy that is counted, as in the 2s bands of N, O and F, is left out, so its count can be short. That limit may run through a band here, so the marks and centres of Si 3p and Te 5p may depend on it.", "No value is given for the states at the Fermi level, since the states vary too steeply with energy there for an average to describe them.", "Within 1.5 eV of the Fermi level the density of states, per eV and atom and averaged over about 0.1 eV, is highest (2.75) at −0.15 eV. It stays above half of that from −0.28 to −0.03 eV. Unaveraged, it is under 0.002, as in a gap or a very light band, from about −4.35 to −0.50 eV.", "The remaining notes are on the crystal's structure and ground state.", "Going by its formulas, the lowest mixture of competing phases holds more trivalent Eu than the crystal does. r²SCAN binds that ion too weakly, and so puts the crystal too low against that mixture.", "The magnetic order is undecided, since the lowest states are too close to rank with confidence.", "r²SCAN puts europium's filled 4f states too high, which often closes a gap. In that functional the crystal's electrons nearly fill whole bands, so the real one may well be a semiconductor."]}, "run_times": {"this_property": ["Our DFT code, r²SCAN single point with density of states (18 atoms, 196 k-points, 1,352-point k-mesh for the density of states, spin-polarised): 1.7 min on 16 vCPUs (AMD EPYC)."]}}